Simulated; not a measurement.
{"series": "Mo adatoms on Mo(110), under strain", "what_changes": "the biaxial strain", "about": "These values are gathered from the members' own records, and the series may have further members that aren't given here. A pair of members is compared in the methods that have both. The methods disagree on it if two put it in opposite orders, each by more than any stated margin, and it's otherwise too close to tell if one is within that margin. Signs are counted likewise. A percentage is null where the mean size is within the margin. Agreement between methods doesn't show that they're right.", "quantities": [{"quantity": "barrier for hopping, in the easiest direction, in eV", "methods_and_checks": [{"for": ["3% of biaxial compression", "1.5% of biaxial compression", "1.5% of biaxial tension", "3% of biaxial tension"], "about": "Plane-wave PAW in the DFT code. Sites and paths were searched on a learned potential that was corrected to each member's first method, and were converged in every semilocal one, while any hybrid's values are single points. A barrier for hopping is the highest saddle on the lowest route that was found from the adatom's lowest site to a copy of it, less that site's energy. On flat faces, mostly of metals, r²SCAN+rVV10's barriers have a median error of 26% against 87 measurements, which misses our mark of 20%. No strained, capped, alloyed or partly covered metal was among them."}, {"for": ["no strain"], "about": "Plane-wave PAW in the DFT code. Sites and paths were searched on a learned potential that was corrected to each member's first method, and were converged in every semilocal one, while any hybrid's values are single points. A barrier for hopping is the highest saddle on the lowest route that was found from the adatom's lowest site to a copy of it, less that site's energy. On flat faces, mostly of metals, r²SCAN+rVV10's barriers have a median error of 26% against 87 measurements, which misses our mark of 20%."}], "members": [{"member": "3% of biaxial compression", "r²SCAN+rVV10": 0.587, "PBEsol": 0.595, "RPBE": 0.561}, {"member": "1.5% of biaxial compression", "r²SCAN+rVV10": 0.585, "PBEsol": 0.592, "RPBE": 0.558}, {"member": "no strain", "r²SCAN+rVV10": 0.585, "PBEsol": 0.595, "RPBE": 0.559}, {"member": "1.5% of biaxial tension", "r²SCAN+rVV10": 0.592, "PBEsol": 0.602, "RPBE": 0.564}, {"member": "3% of biaxial tension", "r²SCAN+rVV10": 0.604, "PBEsol": 0.614, "RPBE": 0.573}], "agreement": {"margin": 0.02, "all methods": {"on_each_member's_sign": {"agree": 5, "disagree": 0}, "on_each_pair's_order": {"agree": 0, "disagree": 0, "too_close_to_tell": 10}}, "PBEsol against r²SCAN+rVV10": {"on_each_member's_sign": {"agree": 5, "disagree": 0}, "on_each_pair's_order": {"agree": 0, "disagree": 0, "too_close_to_tell": 10}, "mean_difference": 0.009, "mean_absolute_difference_as_percent_of_the_mean_size": 1.5, "mean_absolute_difference_in_changes_between_members_as_percent_of_their_mean_size": null}, "RPBE against r²SCAN+rVV10": {"on_each_member's_sign": {"agree": 5, "disagree": 0}, "on_each_pair's_order": {"agree": 0, "disagree": 0, "too_close_to_tell": 10}, "mean_difference": -0.0276, "mean_absolute_difference_as_percent_of_the_mean_size": 4.7, "mean_absolute_difference_in_changes_between_members_as_percent_of_their_mean_size": null}}}, {"quantity": "adsorption energy, in eV", "methods_and_checks": ["Plane-wave PAW in the DFT code. Sites and paths were searched on a learned potential that was corrected to each member's first method, and were converged in every semilocal one, while any hybrid's values are single points. An adsorption energy is from the clean slab and the free atom, and is negative where the atom binds. Against 26 measured adsorption energies of metal atoms, nearly all on metals, r²SCAN+rVV10's median error is 26% (0.53 eV; always guessing the measured median gives 15%), and it binds too strongly in 21. That misses our mark of 10%."], "members": [{"member": "3% of biaxial compression", "r²SCAN+rVV10": -4.738, "PBEsol": -5.824, "RPBE": -4.614}, {"member": "1.5% of biaxial compression", "r²SCAN+rVV10": -4.782, "PBEsol": -5.85, "RPBE": -4.64}, {"member": "no strain", "r²SCAN+rVV10": -4.819, "PBEsol": -5.888, "RPBE": -4.673}, {"member": "1.5% of biaxial tension", "r²SCAN+rVV10": -4.879, "PBEsol": -5.945, "RPBE": -4.726}, {"member": "3% of biaxial tension", "r²SCAN+rVV10": -4.939, "PBEsol": -6.006, "RPBE": -4.778}], "agreement": {"margin": 0.02, "all methods": {"on_each_member's_sign": {"agree": 5, "disagree": 0}, "on_each_pair's_order": {"agree": 10, "disagree": 0}}, "PBEsol against r²SCAN+rVV10": {"on_each_member's_sign": {"agree": 5, "disagree": 0}, "on_each_pair's_order": {"agree": 10, "disagree": 0}, "mean_difference": -1.07, "mean_absolute_difference_as_percent_of_the_mean_size": 22.2, "mean_absolute_difference_in_changes_between_members_as_percent_of_their_mean_size": 8.4}, "RPBE against r²SCAN+rVV10": {"on_each_member's_sign": {"agree": 5, "disagree": 0}, "on_each_pair's_order": {"agree": 10, "disagree": 0}, "mean_difference": 0.145, "mean_absolute_difference_as_percent_of_the_mean_size": 3.0, "mean_absolute_difference_in_changes_between_members_as_percent_of_their_mean_size": 17.0}}}]}